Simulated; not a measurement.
{"formula": "MnPt15In4", "space_group": "P4/mmm", "property": "Bader charges", "method": {"name": "r²SCAN, with Bader's analysis of the density", "program": "our DFT code", "known_error": "In our tests on over 100 crystals, our DFT code's and VASP's mean charges of an element differed by 0.01 e in the median, and by about 0.3 e at most, in perchlorates, where our DFT code's match a calculation with all the electrons."}, "notes": ["Sites are numbered by element in the order of the structure's list, and are given only where an element's atoms differ by 0.05 e or more.", "A Bader charge is not an oxidation state: in a salt it's usually smaller, and in an alloy it also counts how the atoms share the space.", "Our own script averages the atoms' charges, and gives any maximum of the density on a bond between two like atoms of a non-metal or metalloid to those atoms.", "Electrons between the atoms, as in an electride, count as an atom's unless the density has a maximum there.", "The values leave out spin–orbit coupling.", "The remaining notes are on the crystal's structure and ground state.", "r²SCAN can give a metal moments that are too large, or that the real one lacks, and can choose the wrong order."], "caution": "The crystal's structure or ground state is in some doubt; see the notes after the results.", "values": {"mean_charges_e": {"Mn": 1.13, "Pt": -0.38, "In": 1.15}, "charges_of_unlike_sites_e": {"Pt1": -0.31, "Pt2": -0.38, "Pt3": -0.4, "Pt4": -0.39, "Pt5": -0.39, "Pt6": -0.38}, "mean_basin_volumes_Å3": {"Mn": 9.7, "Pt": 17.2, "In": 12.7}}, "structure": {"cell": {"a": 3.998, "c": 19.935}, "sites": [["Mn", "1a", 0, 0, 0], ["Pt", "1c", 0.5, 0.5, 0], ["Pt", "2e", 0, 0.5, 0.5], ["Pt", "2h", 0.5, 0.5, 0.1965], ["Pt", "2h", 0.5, 0.5, 0.3988], ["Pt", "4i", 0, 0.5, 0.0951], ["Pt", "4i", 0, 0.5, 0.2977], ["In", "2g", 0, 0, 0.197], ["In", "2g", 0, 0, 0.399]], "relaxed_in": "r²SCAN", "starting_structure": "a calculated one from the Alexandria database"}, "ground_state": {"method": "r²SCAN", "program": "our DFT code", "energy_above_hull_meV_per_atom": 4, "magnetic_order": "ferromagnetic", "kind_of_order_is_decided_in_this_method": false}, "notes_on_the_results": {"notes": ["The remaining notes are on the crystal's structure and ground state.", "The magnetic order is undecided, since the lowest states are too close to rank with confidence."]}, "run_times": {"this_property": ["Our DFT code, r²SCAN single point with Bader charges (20 atoms, 676 k-points, spin-polarised): 4.8 min on 16 vCPUs (Intel Xeon)."]}}